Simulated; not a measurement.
{"formula": "Eu4OBr6", "space_group": "P6_3mc", "property": "infrared spectrum", "method": {"name": "r²SCAN+rVV10, from the harmonic vibrations at Γ and the Born charges, with those charges from Berry phases, and with the electronic permittivity in HSE06", "program": "dft", "known_error": "In our tests of r²SCAN on 200 measured infrared and Raman lines of 41 crystals, half of the frequencies were within 1.6% and nine in ten within 7%, soft ones worst, but no intensity was compared with a measurement; none of those tests was on a magnet."}, "notes": ["In our tests HSE06's electronic permittivity was 5% below the measured one in MnO, but 20 and 51% above it in two compounds of Eu.", "By symmetry, the optical modes are 11E2, seen in Raman spectra alone; 7A1 + 10E1, seen in both Raman and infrared spectra; and 3A2 + 8B1 + 3B2, seen in neither.", "Only a few kinds of bond are examined in naming a mode's motion, so it may also stretch others.", "The lines are at their harmonic, transverse frequencies. Stability away from Γ wasn't calculated. Intensities are areas, averaged over directions and for a mole of the formula as it's written. A relative one has the largest as 100, and is null where symmetry forbids the line. Brackets give the direction of the field that is absorbed. Only the main shares of the kinetic energy are given.", "The remaining notes are on the crystal's structure and ground state.", "r²SCAN can make the volume of a compound of divalent Eu 5% too small.", "r²SCAN puts europium's filled 4f states too high, so the real gap may be much wider than r²SCAN's.", "r²SCAN+rVV10 can choose the wrong magnetic order, or give one to a crystal that really has none."], "values": {"infrared_active_lines": 17, "strongest_line_cm-1": 354, "its_intensity_km_per_mol": 766, "total_intensity_km_per_mol": 1946, "highest_polar_longitudinal_frequency_cm-1": 379, "lines": [{"frequency_cm-1": 40, "symmetry": "E2", "relative_intensity": null, "raman_active": true, "kinetic_energy": "Eu 73%, Br 27%"}, {"frequency_cm-1": 52, "symmetry": "E1 (⊥ c)", "relative_intensity": 0, "raman_active": true, "kinetic_energy": "Eu 76%, Br 24%", "motion": "turns Eu₄O groups"}, {"frequency_cm-1": 54, "symmetry": "B1", "relative_intensity": null, "raman_active": false, "kinetic_energy": "Eu 67%, Br 30%", "motion": "shifts Eu₄O groups"}, {"frequency_cm-1": 56, "symmetry": "E2", "relative_intensity": null, "raman_active": true, "kinetic_energy": "Eu 54%, Br 46%"}, {"frequency_cm-1": 57, "symmetry": "A2", "relative_intensity": null, "raman_active": false, "kinetic_energy": "Eu 86%", "motion": "turns Eu₄O groups"}, {"frequency_cm-1": 59, "symmetry": "B2", "relative_intensity": null, "raman_active": false, "kinetic_energy": "Eu 89%", "motion": "turns Eu₄O groups"}, {"frequency_cm-1": 59, "symmetry": "E2", "relative_intensity": null, "raman_active": true, "kinetic_energy": "Eu 71%, Br 28%"}, {"frequency_cm-1": 64, "symmetry": "E1 (⊥ c)", "relative_intensity": 4, "raman_active": true, "kinetic_energy": "Br 89%"}, {"frequency_cm-1": 69, "symmetry": "E2", "relative_intensity": null, "raman_active": true, "kinetic_energy": "Br 75%, Eu 25%"}, {"frequency_cm-1": 72, "symmetry": "E1 (⊥ c)", "relative_intensity": 0, "raman_active": true, "kinetic_energy": "Eu 77%, Br 22%", "motion": "bends Eu₄O groups"}, {"frequency_cm-1": 76, "symmetry": "B1", "relative_intensity": null, "raman_active": false, "kinetic_energy": "Br 85%"}, {"frequency_cm-1": 76, "symmetry": "B2", "relative_intensity": null, "raman_active": false, "kinetic_energy": "Br 100%"}, {"frequency_cm-1": 81, "symmetry": "A1 (∥ c)", "relative_intensity": 6, "raman_active": true, "kinetic_energy": "Br 87%"}, {"frequency_cm-1": 85, "symmetry": "E2", "relative_intensity": null, "raman_active": true, "kinetic_energy": "Br 61%, Eu 38%"}, {"frequency_cm-1": 92, "symmetry": "E1 (⊥ c)", "relative_intensity": 2, "raman_active": true, "kinetic_energy": "Eu 87%", "motion": "bends Eu₄O groups"}, {"frequency_cm-1": 93, "symmetry": "B1", "relative_intensity": null, "raman_active": false, "kinetic_energy": "Br 56%, Eu 42%"}, {"frequency_cm-1": 94, "symmetry": "A2", "relative_intensity": null, "raman_active": false, "kinetic_energy": "Br 100%"}, {"frequency_cm-1": 94, "symmetry": "E2", "relative_intensity": null, "raman_active": true, "kinetic_energy": "Br 97%", "motion": "stretches Eu–Br"}, {"frequency_cm-1": 97, "symmetry": "A1 (∥ c)", "relative_intensity": 0, "raman_active": true, "kinetic_energy": "Eu 60%, Br 38%", "motion": "bends Eu₄O groups"}, {"frequency_cm-1": 98, "symmetry": "E1 (⊥ c)", "relative_intensity": 36, "raman_active": true, "kinetic_energy": "Br 70%, Eu 30%", "motion": "stretches Eu–Br"}, {"frequency_cm-1": 104, "symmetry": "A1 (∥ c)", "relative_intensity": 0, "raman_active": true, "kinetic_energy": "Br 82%, Eu 18%"}, {"frequency_cm-1": 107, "symmetry": "A1 (∥ c)", "relative_intensity": 24, "raman_active": true, "kinetic_energy": "Br 70%, Eu 30%", "motion": "stretches Eu–Br"}, {"frequency_cm-1": 107, "symmetry": "E2", "relative_intensity": null, "raman_active": true, "kinetic_energy": "Br 70%, Eu 30%", "motion": "stretches Eu–Br"}, {"frequency_cm-1": 109, "symmetry": "E1 (⊥ c)", "relative_intensity": 1, "raman_active": true, "kinetic_energy": "Br 80%, Eu 19%", "motion": "stretches Eu–Br"}, {"frequency_cm-1": 112, "symmetry": "E2", "relative_intensity": null, "raman_active": true, "kinetic_energy": "Eu 70%, Br 30%"}, {"frequency_cm-1": 115, "symmetry": "B1", "relative_intensity": null, "raman_active": false, "kinetic_energy": "Br 54%, Eu 46%", "motion": "stretches Eu–Br"}, {"frequency_cm-1": 115, "symmetry": "E1 (⊥ c)", "relative_intensity": 13, "raman_active": true, "kinetic_energy": "Br 68%, Eu 32%", "motion": "stretches Eu–Br"}, {"frequency_cm-1": 121, "symmetry": "E1 (⊥ c)", "relative_intensity": 0, "raman_active": true, "kinetic_energy": "Br 98%", "motion": "stretches Eu–Br"}, {"frequency_cm-1": 124, "symmetry": "B1", "relative_intensity": null, "raman_active": false, "kinetic_energy": "Br 67%, Eu 33%", "motion": "stretches Eu–Br"}, {"frequency_cm-1": 126, "symmetry": "A1 (∥ c)", "relative_intensity": 5, "raman_active": true, "kinetic_energy": "Br 76%, Eu 24%", "motion": "stretches Eu–Br"}, {"frequency_cm-1": 129, "symmetry": "B1", "relative_intensity": null, "raman_active": false, "kinetic_energy": "Br 85%", "motion": "stretches Eu–Br"}, {"frequency_cm-1": 130, "symmetry": "E2", "relative_intensity": null, "raman_active": true, "kinetic_energy": "Br 83%, Eu 17%", "motion": "stretches Eu–Br"}, {"frequency_cm-1": 137, "symmetry": "A2", "relative_intensity": null, "raman_active": false, "kinetic_energy": "Br 87%", "motion": "stretches Eu–Br"}, {"frequency_cm-1": 140, "symmetry": "E2", "relative_intensity": null, "raman_active": true, "kinetic_energy": "Br 82%, Eu 18%", "motion": "stretches Eu–Br"}, {"frequency_cm-1": 146, "symmetry": "E1 (⊥ c)", "relative_intensity": 7, "raman_active": true, "kinetic_energy": "Br 92%", "motion": "stretches Eu–Br"}, {"frequency_cm-1": 146, "symmetry": "B2", "relative_intensity": null, "raman_active": false, "kinetic_energy": "Br 89%", "motion": "stretches Eu–Br"}, {"frequency_cm-1": 146, "symmetry": "A1 (∥ c)", "relative_intensity": 0, "raman_active": true, "kinetic_energy": "Eu 97%", "motion": "stretches Eu–O symmetrically"}, {"frequency_cm-1": 155, "symmetry": "B1", "relative_intensity": null, "raman_active": false, "kinetic_energy": "Eu 77%, Br 23%", "motion": "stretches Eu–O symmetrically"}, {"frequency_cm-1": 351, "symmetry": "B1", "relative_intensity": null, "raman_active": false, "kinetic_energy": "O 96%", "motion": "stretches Eu–O antisymmetrically"}, {"frequency_cm-1": 351, "symmetry": "A1 (∥ c)", "relative_intensity": 55, "raman_active": true, "kinetic_energy": "O 96%", "motion": "stretches Eu–O antisymmetrically"}, {"frequency_cm-1": 354, "symmetry": "E1 (⊥ c)", "relative_intensity": 100, "raman_active": true, "kinetic_energy": "O 96%", "motion": "stretches Eu–O antisymmetrically"}, {"frequency_cm-1": 356, "symmetry": "E2", "relative_intensity": null, "raman_active": true, "kinetic_energy": "O 97%", "motion": "stretches Eu–O antisymmetrically"}]}, "structure": {"cell": {"a": 9.734, "c": 7.421}, "sites": [["Eu", "2b", "1/3", "2/3", 0], ["Eu", "6c", 0.2002, 0.7998, 0.4151], ["O", "2b", "1/3", "2/3", 0.3149], ["Br", "6c", 0.1376, 0.8624, 0.028], ["Br", "6c", 0.4668, 0.5332, 0.7102]], "relaxed_in": "r²SCAN+rVV10", "starting_structure": "a measured one from the Crystallography Open Database"}, "ground_state": {"method": "r²SCAN+rVV10", "program": "dft", "energy_above_hull_meV_per_atom": 0, "magnetic_order": "ferromagnetic"}, "notes_on_the_results": {"notes": ["The Born charges, as means over directions and each element's atoms, are 2.52 for Eu, −2.44 for O and −1.27 for Br. A line's dipole needn't follow from the mean Born charges, since their principal values run from −1.56 to −0.91 for Br."]}, "run_times": {"this_property": ["r²SCAN+rVV10 finite-difference Γ-point phonons with their ground state (22 atoms, 80 k-points, spin-polarised): 15 min on 16 vCPUs (AMD EPYC).", "r²SCAN+rVV10 single point with Berry-phase polarisation, 17 runs (22 atoms, 80 k-points, spin-polarised): 29 to 94 s each on 16 vCPUs, summing to 20 min.", "HSE06 single point (22 atoms, 3×3×3 k-mesh, spin-polarised): 1.7 min on 16 vCPUs (AMD EPYC).", "HSE06 DFPT permittivity and Born charges with their ground state (22 atoms, 3×3×3 k-mesh, further k-points of its own for the field's response, spin-polarised): 15 min on 32 vCPUs (AMD EPYC).", "Together these used 18 vCPU-hours."]}}